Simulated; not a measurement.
{"what": "Modifying a surface, as before an etch: added Br, on bare Rh(100)", "coverage": "4 Br atoms in the cell, which is 3.5 per nm², or 1/4 for each (1×1) cell of the unreconstructed face", "series": "The coverage changes, through 1, 4, 8, 12 and 16 in the cell.", "method": "Plane-wave PAW DFT in our DFT code, with a smooth cutoff centred on 570 eV, a Γ-centred 3×3 mesh, a dipole correction, and Gaussian smearing of 0.2 eV, extrapolated to zero. Slabs and gases were relaxed in r²SCAN+rVV10. RPBE and rev-vdW-DF2 are single points on the r²SCAN+rVV10 structures and lattice, and of those only rev-vdW-DF2 has dispersion. The cell keeps the untreated lattice, so a modified layer can be strained. Energies have no zero-point, thermal or spin–orbit terms, and none is a barrier. Each slab's energy had a search for lower electronic states, spin-polarised ones included. Each gas is the lowest of a few shapes, in each functional's own lowest spin, which needn't be the measured ground state.", "starting_surface": "Rh₈₀, over 114.8 Å². The slab was cut from the bulk crystal, with 5 atomic layers. The lowest 2 are held at the bulk's places.", "search": "Basin hopping with short anneals, on the learned potentials PET-MAD-XS and PET-MAD-S (1.6), which have no spin, tried 10,705 structures, with the added atoms on the surface, in its bonds and beneath it. The lowest structures with other added elements were also tried here, first on a learned potential. The surface's own atoms could move, but none was added or lost. A structure didn't count if a molecule had come off, if two like added atoms had bonded, if one lay among the held atoms, or if it stood over 6 Å above the starting top. DFT calculated 16 of them and relaxed 3, with PET-MAD-S choosing the optimiser's steps. DFT ranked them without spin, apart from the few that had a search for lower states. The lowest in this cell needn't be the real surface's form, nor one that it can reach.", "known_errors": "This kind's check against measurements passed for structures, and missed for energies and levels. In r²SCAN+rVV10, 25 bond lengths of adatoms on metals, Si and Ge were off by a mean 1.3% (0.03 Å), and the commonest site was right in all 30 layers, though for I on Ni(100) the lowest structure was a rebuilt one, and not the measured overlayer. It overbound H, O, Cl and I on metals by a mean 12% of the bond to the free atom (0.41 eV in 14 cases, against a mark of 8%), and by 28% in the four with a halogen. On those 14, rev-vdW-DF2 erred by 12% and RPBE by 5%. They take the lowest calculated coverage, which can be below the measured one. In r²SCAN+rVV10, eight changes of a work function, ionisation energy or electron affinity were off by a mean 38% (0.51 eV, against a mark of 25%), and 11 of 12 measured signs were right. The largest error was 87% (2.6 eV), for O on diamond, where the search found a rebuilt layer that the real surface needn't have. Against nine measured enthalpies of reactions among main-group gases, the bare electronic energies were off by a mean 2% (0.16 eV) in r²SCAN+rVV10, 8% in RPBE, 5% in rev-vdW-DF2 and 2% in HSE06. Against four of tungsten's fluorides, which also lack spin–orbit coupling, r²SCAN+rVV10 overbound by a mean 7% (0.9 eV). Removal energies haven't been checked against measurements, and aren't etch rates. They can jump by several eV between coverages, with how well the hole heals. Of about 1,600 whose remaining atoms another calculation also reached, a fifth were over 10% lower with the rest in its lowest known form. RPBE's removal energies can be far below the others'. In one test each on Si, TiN and HfO₂, relaxing the slabs in RPBE at its own volume raised them by 1, 5 and 19% (up to 0.65 eV), which closed under a fifth of that difference. A second search, twice as hard and from another seed, ended over 0.05 eV a cell above or below the first in 3 of 78 plain overlayers, and in 33 of 76 rebuilt layers. Those 33 differed by a median 3% of the mean reaction energy (0.04 eV), and four by over 10%. On the same structures and one k-point, VASP differed from our DFT code by a mean 0.7% in both 173 reaction energies (0.01 eV) and 100 removal energies (0.03 eV).", "doubts": ["Some of these results are doubtful; see the notes after them."], "lowest_structure_in_r²SCAN+rVV10": "The added atoms lie on the surface, and break none of its back bonds.", "reaction_energies_eV (negative is downhill)": [{"reaction": "1/2 Br₂(g) → Br(surface)", "mean_from_the_starting_surface": {"r²SCAN+rVV10": -2.77, "RPBE": -1.82, "rev-vdW-DF2": -2.42}, "methods_on_its_sign": "they agree", "mean_from_1_to_4_in_the_cell": {"r²SCAN+rVV10": -2.75, "RPBE": -1.8, "rev-vdW-DF2": -2.4}}, {"reaction": "Br(g) → Br(surface)", "mean_from_the_starting_surface": {"r²SCAN+rVV10": -3.94, "RPBE": -2.94, "rev-vdW-DF2": -3.66}, "methods_on_its_sign": "they agree"}, {"reaction": "HBr(g) → Br(surface) + 1/2 H₂(g)", "mean_from_the_starting_surface": {"r²SCAN+rVV10": -2.24, "RPBE": -1.35, "rev-vdW-DF2": -1.97}, "methods_on_its_sign": "they agree"}], "taking_off_an_atom": {"about": "The energy to take one atom of the surface into the gas, alone or with ligands from within 5 Å. PET-MAD-S ranked up to 12 unlike atoms that have enough within that reach, mostly with only their own and the nearest others, and DFT relaxed what the easiest of those left behind. That had no further search, so each value is an upper bound on its reaction's energy in this cell. A lone atom was taken from a modified site. Bonds and moves are net changes, since a like atom can drop into the hole. Only these products were tried.", "from_this_surface": [{"leaves_as": "Rh(g)", "its_unpaired_electrons_in_r²SCAN+rVV10": 3, "energy_eV": {"r²SCAN+rVV10": 6.3, "RPBE": 5.25, "rev-vdW-DF2": 6.6}, "methods_on_the_sign": "they agree", "bonds_cut": {"Rh–Rh": 8, "Rh–Br": 1}, "atoms_tried": 1, "largest_move_of_the_rest_Å": 0.09, "doubts": ["Some of these results are doubtful; see the notes after them."], "notes_on_the_results": {"doubts": ["In r²SCAN+rVV10 the program warned of: unconfirmed nonmagnetic state."]}}, {"leaves_as": "RhBr₃(g)", "its_unpaired_electrons_in_r²SCAN+rVV10": 2, "energy_eV": {"r²SCAN+rVV10": 9.26, "RPBE": 6.02, "rev-vdW-DF2": 8.51}, "methods_on_the_sign": "they agree", "bonds_cut": {"Rh–Rh": 8, "Rh–Br": 11}, "its_ligands": "It had 1 of its 3 ligands, and took 2 from other atoms.", "atoms_tried": 1, "largest_move_of_the_rest_Å": 0.08, "doubts": ["Some of these results are doubtful; see the notes after them."], "with_the_rest_in_its_lowest_known_form": {"about": "Another calculation reached a lower structure of the remaining atoms, by taking Rh off the surface with added Br (1 in the cell). Getting there from this one may take several hops, which weren't calculated.", "energy_eV": {"r²SCAN+rVV10": 9.15, "RPBE": 5.85, "rev-vdW-DF2": 8.38}, "doubts": ["Some of these results are doubtful; see the notes after them."], "notes_on_the_results": {"doubts": ["In r²SCAN+rVV10 the program warned of: unconfirmed nonmagnetic state."]}}, "notes_on_the_results": {"doubts": ["In r²SCAN+rVV10 the program warned of: unconfirmed nonmagnetic state."]}}], "from_the_starting_surface": [{"leaves_as": "Rh(g)", "its_unpaired_electrons_in_r²SCAN+rVV10": 3, "energy_eV": {"r²SCAN+rVV10": 6.48, "RPBE": 5.55, "rev-vdW-DF2": 6.83}, "methods_on_the_sign": "they agree", "bonds_cut": {"Rh–Rh": 8}, "atoms_tried": 1, "largest_move_of_the_rest_Å": 0.04, "doubts": ["Some of these results are doubtful; see the notes after them."], "notes_on_the_results": {"doubts": ["In r²SCAN+rVV10 the program warned of: unconfirmed nonmagnetic state."]}}]}, "the_modified_layer": {"about": "All in r²SCAN+rVV10, as means over each group. For the surface's own atoms, two numbers are the values before and after the modification. Bonds are judged by distance. A back bond joins two of the starting surface's atoms, other than H and terminal groups, and counts as broken once it's 25% longer or another atom has gone into it. ICOHP (more negative for a stronger covalent bond, and not a bond energy) and the bond order ICOBI come from our DFT code's own, still provisional projection, and compare only between bonds of the same elements. Bader's charges are left out where their basins are in doubt. Löwdin's depend on the projection, and show only trends.", "added_atoms": [{"atoms": "4 Br, bonded to 4 Rh", "height_over_those_Å": 1.75, "Bader_charge_e": -0.3, "Löwdin_charge_e": -0.1, "Br–Rh": {"length_Å": 2.601, "ICOHP_eV": -1.5, "ICOBI": 0.23}}], "lowest_and_highest_added_atom_over_the_starting_top_Å": [1.77, 1.77], "mean_distance_to_the_nearest_like_added_atom_Å": {"Br": 5.36}, "the_surface's_atoms": [{"atoms": "16 Rh, bonded to 1 Br of the added atoms", "rise_Å": 0.02, "Bader_charge_e": [-0.04, 0.04], "change_of_Löwdin_charge_e": 0.05, "back_bonds_an_atom": {"before": 8.0, "kept": 8.0}, "kept_back_bonds": {"to": "Rh", "length_Å": [2.65, 2.658], "ICOHP_eV": [-1.33, -1.27], "ICOBI": [0.267, 0.249]}}], "broken_back_bonds_in_the_cell": 0}, "levels_eV": {"work_function_before_and_after": {"r²SCAN+rVV10": [5.2, 4.69], "RPBE": [4.92, 4.42], "rev-vdW-DF2": [5.38, 4.76]}, "its_change": {"r²SCAN+rVV10": -0.52, "RPBE": -0.51, "rev-vdW-DF2": -0.62}}, "other_structures": {"others_that_r²SCAN+rVV10_relaxed_to_within_0.01_to_0.2_eV_a_cell": 0, "some_with_other_sites_or_bonds (which needn't be the next lowest)": [{"r²SCAN+rVV10_energy_above_this_one_eV_a_cell": 0.69, "added_atoms": "4 Br bonded to 4 Rh. Broken bonds of the surface's own: 8. New ones: 8."}]}, "structure": {"about": "Relaxed in r²SCAN+rVV10, in Cartesian Å, and without its 32 deepest atoms.", "cell": [[10.714, 0.0, 0.0], [0.0, 10.714, 0.0], [0.0, 0.0, 27.0]], "added": ["Br 2.68 2.68 11.28", "Br 8.04 2.68 11.28", "Br 2.68 8.04 11.28", "Br 8.04 8.04 11.28"], "others": ["Rh 6.68 6.68 9.53", "Rh 6.68 1.32 9.53", "Rh 9.40 6.68 9.53", "Rh 9.40 9.40 9.53", "Rh 9.40 1.32 9.53", "Rh 9.40 4.04 9.53", "Rh 1.32 6.68 9.53", "Rh 1.32 1.32 9.53", "Rh 4.04 6.68 9.53", "Rh 4.04 9.40 9.53", "Rh 4.04 1.32 9.53", "Rh 4.04 4.04 9.53", "Rh 6.68 9.40 9.53", "Rh 6.68 4.04 9.53", "Rh 1.32 9.40 9.53", "Rh 1.32 4.04 9.53", "Rh 5.36 5.36 7.74", "Rh 5.36 0.00 7.74", "Rh 10.71 5.36 7.74", "Rh 10.71 0.00 7.74", "Rh 8.04 8.04 7.68", "Rh 8.04 2.68 7.68", "Rh 2.68 8.04 7.68", "Rh 2.68 2.68 7.68", "Rh 5.36 8.04 7.68", "Rh 5.36 2.68 7.68", "Rh 8.04 5.36 7.68", "Rh 8.04 0.00 7.68", "Rh 0.00 8.04 7.68", "Rh 0.00 2.68 7.68", "Rh 2.68 5.36 7.68", "Rh 2.68 0.00 7.68", "Rh 4.01 6.70 5.79", "Rh 4.01 1.34 5.79", "Rh 6.70 6.70 5.79", "Rh 6.70 1.34 5.79", "Rh 9.37 6.70 5.79", "Rh 9.37 1.34 5.79", "Rh 1.34 6.70 5.79", "Rh 1.34 1.34 5.79", "Rh 4.01 4.01 5.79", "Rh 4.01 9.37 5.79", "Rh 6.70 4.01 5.79", "Rh 6.70 9.37 5.79", "Rh 9.37 4.01 5.79", "Rh 9.37 9.37 5.79", "Rh 1.34 4.01 5.79", "Rh 1.34 9.37 5.79"]}, "notes_on_the_results": {"doubts": ["Of the starting surface: In r²SCAN+rVV10 the program warned of: unconfirmed nonmagnetic state."]}, "run_times": ["r²SCAN+rVV10 relaxation of the starting surface in our DFT code, with other functionals' single points (80 atoms): 3,024 s on 16 vCPUs (AMD EPYC).", "r²SCAN+rVV10 relaxations of a gas in our DFT code, with other functionals' single points, 6 runs (1 to 4 atoms): 29 to 2,621 s each on 8 vCPUs (AMD EPYC).", "relaxations with the treatment undone, on the learned potential PET-MAD-S (1.6): 38 s on 32 vCPUs (AMD EPYC).", "r²SCAN+rVV10 relaxations of the surfaces that products leave behind, in our DFT code, with other functionals' single points, 2 runs (79 to 83 atoms): 1,570 to 5,323 s each on 32 vCPUs (AMD EPYC).", "basin hopping on the learned potentials PET-MAD-XS and PET-MAD-S (1.6), 2 runs (84 atoms): 701 to 1,417 s each on 16 vCPUs (AMD EPYC, Intel Xeon).", "r²SCAN+rVV10 relaxations of a coverage's candidates in our DFT code, with other functionals' single points (84 atoms): 5,545 s on 32 vCPUs (AMD EPYC).", "relaxations with a learned potential, and not DFT, 2 runs (84 atoms): 1 s each on one shared H100."]}